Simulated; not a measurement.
{"formula": "Nd2MoTe4O14", "space_group": "P-1", "property": "relaxed structure and formation energy", "method": {"name": "r²SCAN", "program": "our DFT code", "known_error": "On compounds of trivalent lanthanides with 4f in the core in our tests, it missed measured volumes by 1.5% and five formation enthalpies by 0.1 eV per atom on average. Its competing phases and elements may have used any of our builds. Put on one zero, their energies agreed within 0.13 meV per atom in nine of ten, but about one magnetic run in fifty ended in another state."}, "notes": ["The values with spin–orbit coupling rest on a further run, with no atom moved. All the others leave it out. In our tests on six compounds, our DFT code and VASP differed by 0.01 eV per atom on average in the coupling's effect on the formation energy.", "The hull is built from a list of measured and predicted phases of these elements, in the same method. Most of those were relaxed by a learned potential and then loosely by DFT, which in a few left the potential's cell as it was.", "A label such as Nd1 counts that element's sites, in the structure's order.", "Our list of phases has no other structure of this formula, so none was compared.", "Nd is calculated as trivalent, with its 4f electrons held in the core, so their moment and levels are left out. Its PAW file is pslibrary's, regenerated with an added f projector that was set by agreement with VASP.", "Holding 4f in the core leaves false steps in formation energy from one lanthanide to the next. In our tests against measurement, and relative to La₂O₃, the sesquioxides in plain r²SCAN are bound too weakly by 0.4 eV for each Pr, 0.25 for Nd and 0.1 for Sm, and too strongly by up to 0.1 for Tb to Er and 0.2 for Tm. Gd's and Lu's, with 4f in the valence, are 0.15 and 0.2 too weak on that scale. The steps are smaller in alloys. The energy above the hull mostly cancels these steps. A frozen 4f shell overstates the lanthanides' contraction. In our r²SCAN tests against measured cells, insulators' volumes were typically 2% too large with Pr or Nd and 1 to 2% too small with Dy to Tm, against 0.5% too large with Y, La or Lu.", "The gap in r²SCAN is usually too narrow, but the 4f levels that are left out, above all Pr's and Tb's, can really lie inside a wide gap, and make the real one narrower still.", "Its values with spin–orbit coupling are our DFT code's without it, plus the changes that VASP finds in r²SCAN, since our DFT code can't add it with our PAW files that hold 4f electrons in the core."], "structure": {"cell": {"a": 6.976, "b": 10.011, "c": 10.171, "alpha": 89.97, "beta": 72.74, "gamma": 86.74}, "sites": [["Nd", "2i", 0.1468, 0.1906, 0.4143], ["Nd", "2i", 0.2823, 0.9626, 0.713], ["Mo", "2i", 0.022, 0.4651, 0.7308], ["Te", "2i", 0.1365, 0.2283, 0.0405], ["Te", "2i", 0.2392, 0.8917, 0.2183], ["Te", "2i", 0.4254, 0.6675, 0.8707], ["Te", "2i", 0.44, 0.7083, 0.456], ["O", "2i", -0.0009, 0.9167, 0.3649], ["O", "2i", 0.0826, 0.1071, 0.1888], ["O", "2i", 0.0956, 0.3793, 0.5697], ["O", "2i", 0.1074, 0.6383, 0.1385], ["O", "2i", 0.1323, 0.386, 0.2702], ["O", "2i", 0.1903, 0.1079, 0.8966], ["O", "2i", 0.2039, 0.7931, 0.5679], ["O", "2i", 0.2101, 0.7961, 0.9033], ["O", "2i", 0.2433, 0.51, 0.7654], ["O", "2i", 0.365, 0.7342, 0.2897], ["O", "2i", 0.378, 0.0069, 0.2962], ["O", "2i", 0.4018, 0.1462, 0.5488], ["O", "2i", 0.4279, 0.2171, 0.0433], ["O", "2i", 0.4808, 0.2697, 0.3101]], "relaxed_in": "r²SCAN", "before_relaxation": {"source": "a measured one from the Crystallography Open Database", "space_group": "P-1", "cell": {"a": 6.949, "b": 9.931, "c": 10.116, "alpha": 89.72, "beta": 72.53, "gamma": 86.59}, "sites": [["Nd", "2i", 0.1429, 0.1891, 0.4137], ["Nd", "2i", 0.279, 0.9638, 0.7154], ["Mo", "2i", 0.0199, 0.4611, 0.7307], ["Te", "2i", 0.1345, 0.2319, 0.0388], ["Te", "2i", 0.2458, 0.8906, 0.2168], ["Te", "2i", 0.4294, 0.664, 0.8706], ["Te", "2i", 0.4435, 0.7073, 0.4559], ["O", "2i", 0.0056, 0.9182, 0.3652], ["O", "2i", 0.0826, 0.1098, 0.186], ["O", "2i", 0.0834, 0.3773, 0.5694], ["O", "2i", 0.1151, 0.6399, 0.1379], ["O", "2i", 0.1254, 0.3848, 0.2672], ["O", "2i", 0.1895, 0.1101, 0.8958], ["O", "2i", 0.2072, 0.7951, 0.5674], ["O", "2i", 0.2144, 0.7933, 0.902], ["O", "2i", 0.2445, 0.4959, 0.7639], ["O", "2i", 0.371, 0.7342, 0.2879], ["O", "2i", 0.3839, 0.0096, 0.2924], ["O", "2i", 0.3952, 0.1488, 0.5515], ["O", "2i", 0.4275, 0.2234, 0.0393], ["O", "2i", 0.4729, 0.2751, 0.3114]]}}, "values": {"formation_energy_eV_per_atom": -1.996, "energy_above_hull_meV_per_atom": 5, "band_gap_eV": 3.57, "gap_is_direct": false, "least_direct_gap_eV": 3.8, "density_g_per_cm3": 5.49, "volume_Å3_per_atom": 16.12, "magnetic_order_without_4f_moments": "none", "formation_energy_with_spin_orbit_eV_per_atom": -1.986, "band_gap_with_spin_orbit_eV": 3.55, "least_direct_gap_with_spin_orbit_eV": 3.78, "dimensions_of_bonding": 3, "is_polar": false, "nearest_neighbours_Å": {"Mo–O": 1.75, "Te–O": 1.83, "Nd–O": 2.28}, "neighbours": {"Nd1": "9 O (8 at 2.40 to 2.61 and 1 at 3.08 Å)", "Nd2": "8 O at 2.28 to 2.74 Å [1 more O at 3.06 Å]", "Mo": "4 O at 1.75 to 1.79 Å [MoO₄ tetrahedron]", "Te1 and Te2": "4 O (3 at 1.83 to 2.04 and 1 at 2.34 to 2.42 Å)", "Te3 and Te4": "3 O at 1.86 to 1.95 Å [TeO₃ trigonal pyramid]", "O1": "1 Te at 1.89 Å and 3 Nd (1 at 2.45, 1 at 2.57 and 1 at 3.08 Å)", "O2": "2 Te at 1.90 and 2.42 Å and 2 Nd at 2.58 and 2.61 Å", "O3 and O5": "1 Mo at 1.77 to 1.79 Å and 1 Nd at 2.41 to 2.46 Å", "O4 and O9": "1 Mo at 1.75 to 1.76 Å", "O6": "1 Te at 1.83 Å and 1 Nd at 2.28 Å", "O7, O11 and O12": "1 Te at 1.86 to 1.87 Å and 2 Nd at 2.38 to 2.57 Å", "O8": "2 Te at 1.87 and 2.34 Å and 1 Nd at 2.51 Å", "O10 and O13": "2 Te at 1.93 to 2.04 Å (132° apart)", "O14": "1 Te at 1.88 Å and 2 Nd at 2.43 and 2.74 Å"}, "shortest_distances_of_other_pairs_Å": {"Nd–Nd": 3.98}, "lowest_mixture_of_other_formulas": [{"formula": "Nd2MoTe3O12", "space_group": "Pnma", "share_of_atoms": 0.857, "formation_energy_eV_per_atom": -2.159, "structure_is_from": "the Materials Project"}, {"formula": "TeO2", "space_group": "P4_32_12", "share_of_atoms": 0.143, "formation_energy_eV_per_atom": -1.056, "structure_is_from": "the Materials Project"}], "energy_above_that_mixture_meV_per_atom": 5}, "measured": ["Measured at an unlisted temperature: a = 6.949 Å, b = 9.931 Å, c = 10.116 Å, α = 89.72°, β = 72.53° and γ = 86.59° (Jiang et al., Inorganic Chemistry, 2007; COD 4339943). The relaxed volume is 1.9% larger. In the measured cell, the relaxed fractional coordinates put every atom within 0.14 Å of its measured place.", "Measured: volume 15.83 Å³/atom (293 K, diffraction)."], "notes_on_the_results": {"notes": ["DFT reaches this structure both by itself and after a learned potential has taken the relaxation's first steps. No distortion of lower symmetry was looked for, except any that an order of spins or orbitals brings, so the crystal may be unstable against one.", "Through its 9 O, Nd1 shares faces with 1 Nd and 1 Te, edges with 3 Nd, and corners with 2 Mo and 5 Te. Through its 8 O, Nd2 shares a face with 1 Nd, edges with 2 Nd and 3 Te, and corners with 4 Te. Through its 4 O, Mo shares corners with 2 Nd. Through its 3 to 4 O, each Te shares a face with 0 to 1 Nd, an edge with 0 to 1 Nd, and corners with 1 to 4 Nd and 1 to 3 Te (Te–O–Te 131 to 132°).", "The formation energy is relative to double hcp Nd, bcc Mo, trigonal Te and O₂ molecules.", "The relaxed crystal is itself among the listed phases, one from the Materials Project, and the Materials Project or the COD lists a sample in its space group.", "No moments survive from a start with parallel spins.", "The band gap is indirect, from the zone-boundary point k = (0.5, 0.5, 0) to Γ. The least direct gap lies at Γ. Here k is in the reciprocal axes of the conventional cell.", "In VASP's r²SCAN, the gap with spin–orbit coupling is 3.54 eV, against 3.56 eV without it."]}, "run_times": {"relaxation_and_ground_state": ["The learned potential PET-OMat, first guess at the structure, which DFT may not use (42 atoms): 29 s on 4 vCPUs (AMD EPYC).", "Our DFT code, r²SCAN single point, 3 runs (42 atoms): from 15 s (18 k-points, spin-polarised) to 20 s (60 k-points) on 16 vCPUs (AMD EPYC), summing to 52 s.", "Our DFT code, r²SCAN relaxation, 2 runs (42 atoms): 22 s (12 k-points, 8 steps) and 26 s (18 k-points, 10 steps) on 16 vCPUs.", "Our DFT code, r²SCAN single point with band energies, 2 runs (42 atoms, 18 k-points): 28 s (bands at 37 k-points) and 34 s (bands at 95 k-points) on 16 vCPUs."]}}